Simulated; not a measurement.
{"title": "A matched pair for the selective deposition of HfO₂: HfCp(NMe₂)₃, with benzotriazole as the inhibitor, on Ru(0001) and on HfO₂", "precursor": "HfCp(NMe₂)₃ [(cyclopentadienyl)tris(dimethylamido)hafnium]", "inhibitor": "benzotriazole", "co-reactant": "H₂O [water]", "series": ["Selective deposition: HfCp(NMe₂)₃ [(cyclopentadienyl)tris(dimethylamido)hafnium], after each inhibitor, on two surfaces. The first is bare Ru(0001), and the second is amorphous HfO₂ with 6.7 OH per nm²"], "method": "Plane-wave PAW DFT, on periodic slabs. Learned potentials quenched any glass and proposed the poses and paths, and r²SCAN+rVV10 refined the lowest, so it gives the structures, bond lengths and charges. The other functionals' energies are single points on those structures, with hybrids only where the slab has a gap. A lower pose or path may exist, and only a few sorts of first reaction were searched. On a layer those were up to three sorts at what is left of the surface, and one attack on the inhibitor.", "known_errors": "Such calculations failed our test of whether they predict a measured selectivity. A kinetic rule, which we fixed beforehand, turned their energies into a call of growth on one surface, on the other, or with no selectivity. It was right for 22 of 50 published cases (44%), where always saying “no selectivity” is right for 25. Of the 25 selective cases it got 6 and had 3 backwards, and it called 9 of the other 25 selective. Where all the functionals agreed it was right for 19 of 38. On 24 further cases it got 11, as does that same guess. This tests the slabs, the energies and that rule together, and says nothing of any one energy's accuracy. The simpler comparisons of rates that are given here weren't tested themselves, and neither they nor the methods' agreement should be read as a forecast of whether or where a film grows. Each surface is one small, ideal patch, which is taken to stay as it is. A rate is that of the most reactive site that was found, however scarce, so a face with few such sites can seem as reactive as one with many. Steps, grain boundaries, dirt, later reactions, the precursor's decomposition in the gas and the growth of nuclei are left out, so a ratio of first steps' rates isn't a film's selectivity. This method's transition states missed our check against measurements: r²SCAN+rVV10 put 18 of 19, mostly of small molecules on silicon and metals, lower against the gas than experiments do, and was off by 0.38 eV on average (76% of their mean size, or 3.7 decades in a rate at 250 °C), and rev-vdW-DF2 by 0.30 eV (59%). A second check judged r²SCAN+rVV10's mean errors by pass marks that we fixed beforehand. Its measurements are mostly of small molecules, and its desorptions mostly of weakly bound ones, near 200 K. The 55 free-energy barriers to desorption from metals were 22% off, mostly too high, which passes, but is no better than guessing one value for all (rev-vdW-DF2 was 30% off, mostly too low, and misses). Without Au and Ag r²SCAN+rVV10's error is 32%, which would miss. The 31 on bare oxides and graphite were 18% off, which passes (rev-vdW-DF2 was 29% off, and misses). The 20 prefactors of desorption were 1.5 decades off, mostly too high, which only just passes, but is no better than guessing one value for all. The 16 free-energy barriers to a first reaction on metals were 26% off, mostly too low, which misses (rev-vdW-DF2 was 26% off, mostly too low, and misses). The 14 free-energy barriers to a layer's decomposition on metals were 51% off, mostly too high, which misses, and is no better than guessing one value for all (rev-vdW-DF2 was 50% off, and misses). The worst was four times too high, in a perfect layer that left its fragments no free site, and 3 more layers gave no value. The 10 chances that a precursor reacts at a collision were 4.2 decades off, too high in 8, which misses, and is no better than guessing one value for all (rev-vdW-DF2 was 4.0 decades off, too high in 8, and misses). About half of those references are our estimates from the dose that saturates a face, whereas the calculation is for its best site. The 12 chances that H₂ or CH₄ reacts at a collision with a metal were 1.6 decades off, too high in 12, which passes (rev-vdW-DF2 was 1.0 decades off, too high in 10, and passes). The 43 full layers' densities were 27% off, which misses. On metals the outcome was right for 42 of 43 molecules that react on heating, and 18 of 27 that leave whole, which misses. Another 5 of its slowest cases hadn't ended. No rate was checked for a precursor of Mo, Ru or Hf, on a native oxide, or for any precursor on a layer.", "definitions": "Energies are electronic ones, in eV, with no zero-point term. A binding energy, a top and a reaction energy count from the surface and the molecule apart, and are negative where they lie lower. A reaction's top is its highest saddle, or what stands in for one, and its products may lie higher still. Its barrier is that top above the whole molecule's bound state, as it's given. No barrier was searched between that state and the gas or a path's start, so the desorption barrier is taken as the binding's size. A reaction's values are those of the site where its path was followed, and its product may lie lower at another. A table of the fastest reaction's rates takes each method's own fastest at each temperature. But on a layer each reaction's way in from the gas was followed too, and gives the top where it's the harder step. A layer's loss counts from the intact layer, with any co-reactant apart. It's that of one of the better-held molecules, so a weaker one may go sooner, and the last ones later. A method that has no value for it is given r²SCAN+rVV10's in the fates. Those and the uptakes are a freshly dosed layer's, before any co-reactant. A star marks what is bound to the surface, and ·H a molecule or ligand that has taken up a hydrogen.", "rates": {"about": "Rates are by transition-state theory, from each named method's energies on r²SCAN+rVV10's structures, with a value for each temperature. The spread is the range of the methods' logarithms. rev-vdW-DF2 and optB88-vdW are close kin, so their agreement shows little. Gases are ideal, with their translation, rigid rotation, symmetry number and spin. Calculated vibrations are r²SCAN+rVV10's harmonic ones, of the whole molecule and of the surface's light atoms that it engages. A small imaginary one counts as real, and any under 50 cm⁻¹ is raised to that. Estimated vibrations come from a rule of ours, which turns a gas's rigid motions into soft vibrations and is fitted to calculated ones, so their prefactors are only typical ones. On 919 calculated states, most of them outside that fit, it misses the free energy's thermal part by 12% on average (about 13-fold in a rate at 280 °C), and by far more with bulky ligands, so it's shifted to match a like calculated state where there is one. For a bulky precursor that is bonded or reacting on an insulator's layer, that shift instead comes from fits of ours to how tightly its structure is held, made on about 4,000 calculated states. With each face left out in turn, they miss those states' thermal part by 5% on average (about threefold in a rate at 250 °C). They're less sure in the most crowded states, and at a top that is no saddle. On a conductor's layer the same fits are used, and are less sure, since they were made on insulators. They're corrected there by half of their mean miss on the clean face, for that precursor or else for others. Every site is taken to cover 0.2 nm², to match the calculated one, to ignore its neighbours and to trap each molecule that strikes it while it's empty. Desorption follows from that by detailed balance. “At once” marks a constant over kT/h, about 10¹³ s⁻¹, where this theory fails and no spread is given. A reaction's rate is how fast an unreacted site is converted for good, if that were its only reaction. A product can fall back until its by-product leaves, or until a further step uses it up, which is assumed to take a second. Only the time that a site spends unreacted is counted, so a rate can exceed that step's. A layer's group that leaves as a molecule counts as lost only once it's in the gas. An H atom that splits off an arriving molecule on a metal is assumed not to return. The rate includes the wait for a molecule, so it can't exceed the collisions, and methods that all reach that limit may still differ on the barrier. Tunnelling, other conformers and a weakly bound molecule's free gliding are left out, so the spread isn't the whole error. These are single steps on an ideal face, and not rates of growth.", "celsius": [150, 250, 350], "pressures_Pa": {"precursor": 10, "inhibitor": 100, "co-reactant": 100}}, "surfaces": {"Ru(0001)": {"is": "bare Ru(0001)", "work_function_eV": {"r²SCAN+rVV10": 5.15}}, "HfO₂": {"is": "amorphous HfO₂ with 6.7 OH per nm²", "note": "This is one patch of 1.2 nm² of one glass, whose sites differ from each other and from other patches'.", "slab's_band_edges_from_the_vacuum_eV": {"r²SCAN+rVV10": {"highest_filled": -5.69, "lowest_empty": -1.4}, "HSE06-D3(BJ)": {"highest_filled": -6.39, "lowest_empty": -1.07}}}}, "precursor_on_the_clean_surfaces": {"HfO₂": {"doubts": ["Some of these results are doubtful; see the notes after them."], "whole_molecule": {"held_by": "1 bond between its Hf and the face's O, 1 bond between its N and the face's Hf and 1 hydrogen bond between its N and the face's H", "shortest_distances_Å": {"its Hf to the face's O": 2.12, "its N to the face's Hf": 2.43, "its N to the face's H": 1.7}, "its_most_stretched_bond": "Hf–N, by 14%", "bader_charge_of_the_bound_molecule_e": 0.07, "binding_energy_eV": {"r²SCAN+rVV10": -1.75, "rev-vdW-DF2": -1.42, "optB88-vdW": -1.76, "HSE06-D3(BJ)": -1.78, "ωB97M-V": -1.88, "spread": "0.46 eV (26%)"}, "vibrations": "calculated"}, "fastest_reaction_by_r²SCAN+rVV10_at_250_C": {"equation": "O–H* + HfCp(NMe₂)₃ → O–Hf(C₅H₅)(NMe₂)₂* + HNMe₂", "doubts": ["Some of these results are doubtful; see the notes after them."], "sort": "exchange of its NMe₂ with the face's O–H", "lengths_at_its_top_Å": {"O–H, parting": 1.12, "H–N, forming": 1.45, "Hf–O, forming": 2.11}, "reaction_energy_with_the_by_product_in_the_gas_eV": {"r²SCAN+rVV10": -1.68, "rev-vdW-DF2": -1.4, "optB88-vdW": -1.63, "HSE06-D3(BJ)": -1.87, "ωB97M-V": -1.83, "spread": "0.47 eV (28%)"}, "the_same_with_the_product_settled_to_a_lower_form_which_the_rates_do_not_use_eV": {"r²SCAN+rVV10": -1.89, "rev-vdW-DF2": -1.62, "optB88-vdW": -1.85, "HSE06-D3(BJ)": -2.09, "ωB97M-V": -2.02, "spread": "0.47 eV (25%)"}, "desorption_barrier_of_the_by_product_eV": {"r²SCAN+rVV10": 0.79, "rev-vdW-DF2": 0.63, "optB88-vdW": 0.79, "HSE06-D3(BJ)": 0.6, "ωB97M-V": 0.87, "spread": "0.27 eV (34%)"}, "vibrations": "calculated", "log10_prefactor_per_second_at_250_C": 12.5, "notes_on_the_results": {"doubts": ["Another proposed path, which might be lower, came to nothing in DFT."]}}, "other_reactions": [{"equation": "HfCp(NMe₂)₃ → Hf(C₅H₅)(NMe₂)₂* + NMe₂*", "doubts": ["Some of these results are doubtful; see the notes after them."], "notes_on_the_results": {"doubts": ["No barrier was found.", "At 250 °C its product mostly falls back.", "Its path starts from a shallow minimum 1.08 eV above the bound molecule in r²SCAN+rVV10, so a molecule that has settled needs at least that much.", "On its path the molecule comes near its periodic image, so the values include that contact.", "Its reaction energy is that of a lower form of the product, to which no way was calculated."]}}, {"equation": "O–H* + HfCp(NMe₂)₃ → O–Hf(NMe₂)₃* + CpH", "doubts": ["Some of these results are doubtful; see the notes after them."], "r²SCAN+rVV10": {"reaction_energy_with_the_by_product_in_the_gas_eV": -0.36, "the_same_with_the_product_settled_to_a_lower_form_which_the_rates_do_not_use_eV": -1.19}, "notes_on_the_results": {"doubts": ["On its path the molecule comes near its periodic image, so the values include that contact."]}}], "notes_on_the_results": {"doubts": ["The face has rearranged under the bound molecule, in that 1 of its Hf–O bonds parted. The binding includes that, and no barrier to it was searched for."]}}}, "inhibitor_on_the_clean_surfaces": {"Ru(0001)": {"cell": "1.01 nm², 64 atoms before the gas, 3×3 k-points and 510 eV", "whole_molecule": {"held_by": "3 bonds between its N and the face's Ru and 6 bonds between its C and the face's Ru", "shortest_distances_Å": {"its N to the face's Ru": 2.11, "its C to the face's Ru": 2.19}, "its_most_stretched_bond": "N–N, by 10%", "bader_charge_of_the_bound_molecule_e": -0.93, "binding_energy_eV": {"r²SCAN+rVV10": -3.14, "rev-vdW-DF2": -2.73, "optB88-vdW": -2.46, "spread": "0.68 eV (22%)"}, "vibrations": "calculated", "desorption": {"log10_prefactor_per_second_at_250_C": 19.4, "log10_rate_constant_per_second": {"r²SCAN+rVV10": [-18.5, -11.2, -6.3], "rev-vdW-DF2": [-13.5, -7.2, -3.0], "optB88-vdW": [-10.3, -4.6, -0.8], "spread": [8.2, 6.6, 5.5]}}}, "fastest_reaction_by_r²SCAN+rVV10_at_250_C": {"equation": "benzotriazole → C₆H₅N₃*, with its ring open", "doubts": ["Some of these results are doubtful; see the notes after them."], "sort": "scission of its N–N bond", "lengths_at_its_top_Å": {"N–N, parting": 1.95}, "bader_charge_of_the_gas's_atoms_at_its_end_e": -1.55, "reaction_energy_eV": {"r²SCAN+rVV10": -4.64, "rev-vdW-DF2": -4.07, "optB88-vdW": -3.76, "spread": "0.88 eV (19%)"}, "vibrations": "calculated", "log10_prefactor_per_second_at_250_C": 13.4, "notes_on_the_results": {"doubts": ["Its reaction energy is that of a lower form of the product, to which no way was calculated."]}}, "other_reactions": [{"equation": "benzotriazole → C₆H₄N₃* + H*, by N–H scission", "doubts": ["Some of these results are doubtful; see the notes after them."], "r²SCAN+rVV10": {"reaction_energy_eV": -3.74}, "notes_on_the_results": {"doubts": ["Its reaction energy is that of a lower form of the product, to which no way was calculated."]}}, {"equation": "benzotriazole → C₆H₄N₃* + H*, by C–H scission", "r²SCAN+rVV10": {"reaction_energy_eV": -2.91}}]}, "HfO₂": {"whole_molecule": {"held_by": "1 bond between its N and the face's Hf, 1 hydrogen bond between its N and the face's H and 1 hydrogen bond between its H and the face's O", "shortest_distances_Å": {"its N to the face's Hf": 2.47, "its N to the face's H": 1.94, "its H to the face's O": 2.02}, "bader_charge_of_the_bound_molecule_e": 0.05, "binding_energy_eV": {"r²SCAN+rVV10": -1.6, "rev-vdW-DF2": -1.4, "optB88-vdW": -1.62, "HSE06-D3(BJ)": -1.71, "ωB97M-V": -1.63, "spread": "0.31 eV (19%)"}, "vibrations": "calculated", "desorption": {"log10_prefactor_per_second_at_250_C": 18.5, "log10_rate_constant_per_second": {"r²SCAN+rVV10": [0.7, 4.1, 6.4], "rev-vdW-DF2": [3.2, 6.1, 8.1], "optB88-vdW": [0.5, 4.0, 6.3], "HSE06-D3(BJ)": [-0.6, 3.1, 5.5], "ωB97M-V": [0.5, 3.9, 6.2], "spread": [3.8, 3.0, 2.6]}}}, "fastest_reaction_by_r²SCAN+rVV10_at_250_C": {"equation": "benzotriazole → C₆H₄N₃* + H*, by N–H scission", "doubts": ["Some of these results are doubtful; see the notes after them."], "sort": "scission of its N–H bond", "lengths_at_its_top_Å": {"N–H, parting": 1.28, "H–O, forming": 1.2, "N–Hf, forming": 2.54}, "bader_charge_of_the_gas's_atoms_at_its_end_e": -0.11, "reaction_energy_eV": {"r²SCAN+rVV10": -1.56, "rev-vdW-DF2": -1.28, "optB88-vdW": -1.5, "HSE06-D3(BJ)": -1.65, "ωB97M-V": -1.55, "spread": "0.37 eV (24%)"}, "vibrations": "calculated", "log10_prefactor_per_second_at_250_C": 12.7, "notes_on_the_results": {"doubts": ["By r²SCAN+rVV10 at 250 °C its product mostly falls back, so its rate rests on the assumed further step, and would be higher if that is quicker."]}}, "other_reactions": [{"equation": "OH* + benzotriazole → C₆H₄N₃* + H₂O", "doubts": ["Some of these results are doubtful; see the notes after them."], "r²SCAN+rVV10": {"reaction_energy_with_the_by_product_in_the_gas_eV": 0.71}, "notes_on_the_results": {"doubts": ["At 250 °C its product mostly falls back.", "Its rate has the by-product leave before the product takes its settled form. If the two go together, the reaction may last more readily than its rate says, by up to 6.9 decades in r²SCAN+rVV10 at 250 °C.", "A path with a saddle 0.30 eV lower was passed over, for its poorer product or its other stages."]}}]}}, "inhibitor_layers": {"Ru(0001)": {"form": "a layer of C₆H₅N₃ from benzotriazole, held by N–Ru and C–Ru bonds (benzotriazole → C₆H₅N₃*)", "molecules_in_the_cell": 3, "molecules_per_nm2": 1.9, "height_Å": 3.2, "bonds_to_the_face": {"C–Ru": {"for_each_molecule": 4.3, "mean_Å": 2.31}, "N–Ru": {"for_each_molecule": 6.0, "mean_Å": 2.07}}, "share_of_the_face_hidden_from_above": 0.8, "widest_opening_from_above_Å": 3.4, "widest_opening_with_one_missing_Å": 5.8, "energy_of_adding_the_first_eV": {"r²SCAN+rVV10": -4.78, "rev-vdW-DF2": -4.21, "optB88-vdW": -3.9, "spread": "0.88 eV (18%)"}}, "HfO₂": {"form": "a layer of C₆H₄N₃ from benzotriazole, held by N–Hf bonds, in place of some of the face's OH (benzotriazole + OH* → C₆H₄N₃* + H₂O)", "molecules_in_the_cell": 5, "molecules_per_nm2": 4.2, "height_Å": 4.6, "bonds_to_the_face": {"N–Hf": {"for_each_molecule": 2.2, "mean_Å": 2.37}}, "share_of_the_face_hidden_from_above": 0.95, "widest_opening_from_above_Å": 1.5, "widest_opening_with_one_missing_Å": 1.6, "face's_protons_left_in_the_cell": {"O–H": 3}, "energy_of_adding_the_first_eV": {"r²SCAN+rVV10": -0.5, "rev-vdW-DF2": -0.4, "optB88-vdW": -0.48, "HSE06-D3(BJ)": -0.64, "ωB97M-V": -0.46, "spread": "0.24 eV (48%)"}, "loss_by_heat": {"equation": "C₆H₄N₃* + H* → benzotriazole", "doubts": ["Some of these results are doubtful; see the notes after them."], "note": "In r²SCAN+rVV10 its top is crossed far faster than this, and the rate is set by the escape of what leaves.", "reaction_energy_with_the_by_product_adsorbed_eV": {"r²SCAN+rVV10": 0.14, "rev-vdW-DF2": 0.1, "optB88-vdW": 0.07, "HSE06-D3(BJ)": 0.14, "ωB97M-V": 0.14, "spread": "0.07 eV (50%)"}, "reaction_energy_with_the_by_product_in_the_gas_eV": {"r²SCAN+rVV10": 1.17, "rev-vdW-DF2": 1.15, "optB88-vdW": 1.45, "HSE06-D3(BJ)": 1.21, "ωB97M-V": 1.3, "spread": "0.30 eV (26%)"}, "vibrations": "calculated", "log10_rate_per_molecule_per_second": {"r²SCAN+rVV10": [3.8, 6.3, 8.0], "rev-vdW-DF2": [4.0, 6.5, 8.2], "optB88-vdW": [0.4, 3.6, 5.7], "HSE06-D3(BJ)": [3.2, 5.9, 7.6], "ωB97M-V": [2.2, 5.0, 6.9], "spread": [3.6, 2.9, 2.5]}, "notes_on_the_results": {"doubts": ["The layer is crowded, in that its weakest molecule gains 0.4 eV less than a lone one in r²SCAN+rVV10. Any one molecule's loss can relieve that, so a fast loss may only thin the layer."]}}, "loss_by_H₂O": {"equation": "C₆H₄N₃* + H₂O → benzotriazole + OH*", "doubts": ["Some of these results are doubtful; see the notes after them."], "reaction_energy_with_the_by_product_in_the_gas_eV": {"r²SCAN+rVV10": 0.21, "rev-vdW-DF2": 0.16, "optB88-vdW": 0.34, "HSE06-D3(BJ)": 0.28, "ωB97M-V": 0.3, "spread": "0.18 eV (86%)"}, "vibrations": "calculated", "log10_rate_per_molecule_per_second": {"r²SCAN+rVV10": [3.9, 5.2, 5.4], "rev-vdW-DF2": [5.3, 5.4, 5.5], "optB88-vdW": [3.1, 4.1, 4.5], "HSE06-D3(BJ)": [3.9, 4.6, 5.0], "ωB97M-V": [2.9, 4.4, 4.8], "spread": [2.4, 1.3, 1.0]}, "notes_on_the_results": {"doubts": ["The layer is crowded, in that its weakest molecule gains 0.4 eV less than a lone one in r²SCAN+rVV10. Any one molecule's loss can relieve that, so a fast loss may only thin the layer."]}}}}, "precursor_on_a_full_layer": {"HfO₂": {"note": "These take the layer as given, though r²SCAN+rVV10 doesn't show it to stay at 150 or 250 or 350 °C.", "not_searched": ["The clean face's reaction O–H* + HfCp(NMe₂)₃ → O–Hf(NMe₂)₃* + CpH wasn't searched here.", "The clean face's reaction HfCp(NMe₂)₃ → Hf(C₅H₅)(NMe₂)₂* + NMe₂* wasn't searched here."], "whole_molecule": {"held_by": "no bond or hydrogen bond, going by distances", "shortest_distances_Å": {"its Hf to an inhibitor's H": 3.06}, "height_of_its_Hf_above_the_undisturbed_layer's_highest_heavy_atom_Å": 1.5, "bader_charge_of_the_bound_molecule_e": 0.01, "binding_energy_eV": {"r²SCAN+rVV10": -0.95, "rev-vdW-DF2": -0.83, "optB88-vdW": -1.19, "HSE06-D3(BJ)": -0.96, "spread": "0.36 eV (38%)"}, "vibrations": "estimated", "desorption": {"log10_prefactor_per_second_at_250_C": 19.1, "log10_rate_constant_per_second": {"r²SCAN+rVV10": [9.1, 11.1, 12.3], "rev-vdW-DF2": [10.6, 12.2, "at once"], "optB88-vdW": [6.3, 8.7, 10.4], "HSE06-D3(BJ)": [9.0, 11.0, 12.3], "spread": [4.3, 3.5, null]}}}}}, "precursor_on_a_layer_with_one_molecule_missing": {"Ru(0001)": {"cell": "1.57 nm², with 128 atoms in the slab and its layer, 2×2 k-points and a cutoff of 510 eV", "not_searched": ["No further reaction was searched, since in the learned potential the precursor reacts freely with the face itself."], "whole_molecule": {"held_by": "bonding of its Hf to the face's Ru and bonding of its N to the face's Ru", "shortest_distances_Å": {"its N to the face's Ru": 2.2, "its Hf to the face's Ru": 2.97}, "height_of_its_Hf_above_the_undisturbed_layer's_highest_heavy_atom_Å": 0.4, "bader_charge_of_the_bound_molecule_e": 0.03, "binding_energy_eV": {"r²SCAN+rVV10": -1.73, "rev-vdW-DF2": -1.17, "optB88-vdW": -1.3, "spread": "0.56 eV (32%)"}, "vibrations": "estimated", "desorption": {"log10_prefactor_per_second_at_250_C": 21.4, "log10_rate_constant_per_second": {"r²SCAN+rVV10": [0.9, 4.9, 7.5], "rev-vdW-DF2": [7.6, 10.2, 12.0], "optB88-vdW": [6.0, 9.0, 11.0], "spread": [6.7, 5.3, 4.5]}}}, "fastest_reaction_by_r²SCAN+rVV10_at_250_C": {"equation": "HfCp(NMe₂)₃ → C₁₁H₂₂HfN₃* + H*, by C–H scission", "doubts": ["Some of these results are doubtful; see the notes after them."], "sort": "scission of one of its C–H bonds", "lengths_at_its_top_Å": {"C–H, parting": 1.52}, "vibrations": "estimated", "log10_prefactor_per_second_at_250_C": 13.2, "notes_on_the_results": {"doubts": ["By r²SCAN+rVV10 at 250 °C its H could return within a second, so its rate holds only if that H is carried off."]}}}}, "comparison": {"about": "These are calculated steps on ideal slabs, and no forecast of whether or where a film grows, even where the methods agree. A rule that we built on such steps called 22 of 50 published cases of selective deposition rightly (44%), where always saying “no selectivity” gets 25. What follows comes from the same states as the rates above. The precursor's uptake is how often an empty site gains it for at least a second. Where the bound molecule stays that long, every collision is assumed to count, less any that a calculated saddle before that state turns back. Otherwise it's the collisions times the chance of its likeliest reaction that leaves its central atom there. It has a range where a product can fall back or carry that atom off, or where the whole molecule, if it ignored its neighbours, would fill most sites but leaves within a second, as the further step that uses that state up takes a second or no time. Where r²SCAN+rVV10 has a by-product leave within that second, its calculated exit is the further step, and gives no range. By our own criterion the inhibitor stays where a lone molecule takes the layer's form within 100 s at 100 Pa, and then can't return to the gas within a second. A form that loses an H to a metal, or an acidic one to a bare metallic nitride's N or a metal's adsorbed O (whose hop to the metal is assumed), stays instead unless it's over 0.2 eV uphill in free energy, with that H adsorbed or gone as H₂ at 0.1 Pa, and always where we lack the H's energy. The layer is then taken to be complete, unless heat removes one of its molecules, or takes one over the top of a scission on a metal (other than a β hydrogen's), within a second, which may only thin it, and the precursor then has no rate. Nor has it where a form that wouldn't last crosses such a top, or loses one of two fragments other than H, sooner than it returns to the gas. Otherwise, where no form stays the surface is taken to be clean, though a few molecules may still break there, and where only another form does, whose layer wasn't calculated, the precursor has no rate. A layer is full by our own cut-off on what a further molecule gains, and a missing molecule's site is as it was before the inhibitor came. Further bonds, cross-links and reactions of a molecule's leftover ligands are left out, and only a few sorts of loss were searched. A form that has given off a by-product is assumed not to return, though on a hydroxylated oxide it might, by taking a neighbouring OH's proton.", "the_inhibitor's_fate": {"Ru(0001)": {"note": "These leave out its decomposition, which has no calculated rate.", "r²SCAN+rVV10": ["stays unless it decomposes", "stays unless it decomposes", "stays unless it decomposes"], "rev-vdW-DF2": ["stays unless it decomposes", "stays unless it decomposes", "stays unless it decomposes"], "optB88-vdW": ["stays unless it decomposes", "stays unless it decomposes", "stays unless it decomposes"]}, "HfO₂": {"r²SCAN+rVV10": ["has no known fate (its layer's energies and a lone molecule's disagree)", "has no known fate (its layer's energies and a lone molecule's disagree)", "thins or decomposes"], "rev-vdW-DF2": ["has no known fate (its layer's energies and a lone molecule's disagree)", "has no known fate (its layer's energies and a lone molecule's disagree)", "thins or decomposes"], "optB88-vdW": ["has no known fate (its layer's energies and a lone molecule's disagree)", "has no known fate (its layer's energies and a lone molecule's disagree)", "thins or decomposes"], "HSE06-D3(BJ)": ["stays in another form", "has no known fate (its layer's energies and a lone molecule's disagree)", "thins or decomposes"], "ωB97M-V": ["has no known fate (its layer's energies and a lone molecule's disagree)", "has no known fate (its layer's energies and a lone molecule's disagree)", "thins or decomposes"]}}, "log10_of_the_precursor's_uptake_on_Ru(0001)_over_that_on_HfO₂": {"without the inhibitor": {"r²SCAN+rVV10": [0.0, 0.0, 0.0], "rev-vdW-DF2": [0.0, 0.0, 0.3], "optB88-vdW": [0.0, 0.0, 0.0], "spread": [0.0, 0.0, 0.3]}}, "at_250_C": {"the inhibitor": "By r²SCAN+rVV10, on Ru(0001) the inhibitor stays unless it decomposes, and on HfO₂ it has no known fate (its layer's energies and a lone molecule's disagree). On Ru(0001) one more molecule would still lower the free energy, by about 0.9 eV, so a real layer is probably denser, and may block better. On Ru(0001) no rate is given for the layer's loss by heat or H₂O. On HfO₂ the inhibitor would react in about 10^2.6 s, so a longer dose or a slightly lower barrier would leave some of it.", "without the inhibitor": "By r²SCAN+rVV10, on Ru(0001) the precursor binds by 3.5 eV and stays, and is assumed to be taken up at every collision, which is an upper limit, as any barrier on its way in is left out. On HfO₂ the precursor is taken up by reacting (O–H* + HfCp(NMe₂)₃ → O–Hf(C₅H₅)(NMe₂)₂* + HNMe₂), at about 10^4 s⁻¹. Its calculated uptake is within tenfold on the two by all 3 methods. It's over 1 s⁻¹ on both by all 3 methods."}}}